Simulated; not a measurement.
{"series": "dissociative adsorption, as the reaction changes (crystal: Si; face: (001)-2×1; cover of the other sites: none; at facing atoms of two dimer rows (bare Si and bare Si))", "what_changes": "the reaction", "about": "These values are gathered from the members' own records, and the series may have further members that aren't given here. A pair of members is compared in the methods that have both. The methods disagree on it if two put it in opposite orders, each by more than any stated margin, and it's otherwise too close to tell if one is within that margin. Signs are counted likewise. A percentage is null where the mean size is within the margin. Agreement between methods doesn't show that they're right.", "quantities": [{"quantity": "the barrier from the lowest earlier minimum on the surface to the saddle, in eV", "methods_and_checks": ["Plane-wave PAW DFT on slabs in the DFT code, with no zero-point terms. A learned potential proposed the structures, r²SCAN+rVV10 converged them, and any other method is a single point on those. This sort of step missed our check against measurements. Against 3 measured activation energies of hydrides' and HCl's sticking on Si(001) and Ge(001), with zero-point terms added and the lowest of our mechanisms for each, r²SCAN+rVV10 was off by 0.33 eV on average (98% of their mean size), and too low in each. On the same structures the error was 0.26 eV (77%) in HSE06-D3(BJ), 0.21 eV (62%) in rev-vdW-DF2, 0.19 eV (57%) in RPBE. An apparent activation energy of sticking is only a rough measure of the saddle's energy from the gas. RPBE has no dispersion term, so can put a state that dispersion binds, as it does a large adsorbed molecule, far too high. The methods' agreement is therefore also counted without it."], "members": [{"member": "AsH₃(g) → AsH₂* + H*", "note": "Its own record lists a doubt.", "r²SCAN+rVV10": 0.13, "HSE06-D3(BJ)": 0.19, "rev-vdW-DF2": 0.09, "RPBE": 0.16}, {"member": "BH₃(g) → BH₂* + H*", "note": "Its own record says why its value may be off, so it's left out here."}, {"member": "GeH₃CH₃(g) → GeH₂CH₃* + H*", "note": "Its own record lists a doubt. Its saddle is very loose, or another motion's.", "r²SCAN+rVV10": 0.06, "HSE06-D3(BJ)": 0.0, "rev-vdW-DF2": 0.06, "RPBE": 0.19}, {"member": "GeH₃C₄H₉(g) → GeH₂C₄H₉* + H*", "note": "A path with no barrier was found."}, {"member": "GeH₄(g) → GeH₃* + H*", "note": "Its own record lists a doubt.", "r²SCAN+rVV10": 0.02, "HSE06-D3(BJ)": 0.01, "rev-vdW-DF2": 0.02, "RPBE": 0.1}, {"member": "H₂S(g) → SH* + H*", "note": "Its own record lists a doubt.", "r²SCAN+rVV10": 0.21, "HSE06-D3(BJ)": 0.29, "rev-vdW-DF2": 0.18, "RPBE": 0.23}, {"member": "H₂Se(g) → SeH* + H*", "note": "No path was found."}, {"member": "PH₂C(CH₃)₃(g) → PHC(CH₃)₃* + H*", "note": "Its own record lists a doubt.", "r²SCAN+rVV10": 0.67, "HSE06-D3(BJ)": 0.83, "rev-vdW-DF2": 0.58, "RPBE": 0.49}, {"member": "PH₃(g) → PH₂* + H*", "note": "Its own record lists a doubt.", "r²SCAN+rVV10": 0.38, "HSE06-D3(BJ)": 0.49, "rev-vdW-DF2": 0.33, "RPBE": 0.4}, {"member": "SiH₂Cl₂(g) → SiHCl₂* + H*", "note": "Its own record lists a doubt.", "r²SCAN+rVV10": 0.07, "HSE06-D3(BJ)": 0.05, "rev-vdW-DF2": 0.07, "RPBE": 0.18}, {"member": "SiH₃CH₃(g) → SiH₂CH₃* + H*", "note": "Its own record lists a doubt.", "r²SCAN+rVV10": 0.04, "HSE06-D3(BJ)": -0.04, "rev-vdW-DF2": 0.04, "RPBE": 0.15}, {"member": "SiH₄(g) → SiH₃* + H*", "note": "Its own record lists a doubt.", "r²SCAN+rVV10": 0.03, "HSE06-D3(BJ)": 0.01, "rev-vdW-DF2": 0.04, "RPBE": 0.12}, {"member": "Si₂H₆(g) → Si₂H₅* + H*", "note": "Its own record lists a doubt. Its saddle is very loose, or another motion's.", "r²SCAN+rVV10": 0.02, "HSE06-D3(BJ)": -0.03, "rev-vdW-DF2": 0.03, "RPBE": 0.13}, {"member": "Si₃H₈(g) → Si₃H₇* + H*", "note": "A path with no barrier was found."}], "agreement": {"margin": 0.03, "all methods but RPBE": {"on_each_member's_sign": {"agree": 5, "disagree": 1, "too_close_to_tell": 4}, "on_each_pair's_order": {"agree": 30, "disagree": 0, "too_close_to_tell": 15}}, "all methods": {"on_each_member's_sign": {"agree": 5, "disagree": 1, "too_close_to_tell": 4}, "on_each_pair's_order": {"agree": 28, "disagree": 1, "too_close_to_tell": 16}}, "HSE06-D3(BJ) against r²SCAN+rVV10": {"on_each_member's_sign": {"agree": 5, "disagree": 1, "too_close_to_tell": 4}, "on_each_pair's_order": {"agree": 33, "disagree": 0, "too_close_to_tell": 12}, "mean_difference": 0.017, "mean_absolute_difference_as_percent_of_the_mean_size": 39.9, "mean_absolute_difference_in_changes_between_members_as_percent_of_their_mean_size": 44.5}, "rev-vdW-DF2 against r²SCAN+rVV10": {"on_each_member's_sign": {"agree": 7, "disagree": 0, "too_close_to_tell": 3}, "on_each_pair's_order": {"agree": 31, "disagree": 0, "too_close_to_tell": 14}, "mean_difference": -0.019, "mean_absolute_difference_as_percent_of_the_mean_size": 14.1, "mean_absolute_difference_in_changes_between_members_as_percent_of_their_mean_size": 16.9}, "RPBE against r²SCAN+rVV10": {"on_each_member's_sign": {"agree": 7, "disagree": 0, "too_close_to_tell": 3}, "on_each_pair's_order": {"agree": 31, "disagree": 0, "too_close_to_tell": 14}, "mean_difference": 0.052, "mean_absolute_difference_as_percent_of_the_mean_size": 54.0, "mean_absolute_difference_in_changes_between_members_as_percent_of_their_mean_size": 43.1}}}, {"quantity": "the largest rise on the whole way from the reactants to the products, any desorption included, in eV", "methods_and_checks": ["Plane-wave PAW DFT on slabs in the DFT code, with no zero-point terms. A learned potential proposed the structures, r²SCAN+rVV10 converged them, and any other method is a single point on those. This sort of step missed our check against measurements. Against 3 measured activation energies of hydrides' and HCl's sticking on Si(001) and Ge(001), with zero-point terms added and the lowest of our mechanisms for each, r²SCAN+rVV10 was off by 0.33 eV on average (98% of their mean size), and too low in each. On the same structures the error was 0.26 eV (77%) in HSE06-D3(BJ), 0.21 eV (62%) in rev-vdW-DF2, 0.19 eV (57%) in RPBE. An apparent activation energy of sticking is only a rough measure of the saddle's energy from the gas. RPBE has no dispersion term, so can put a state that dispersion binds, as it does a large adsorbed molecule, far too high. The methods' agreement is therefore also counted without it."], "members": [{"member": "AsH₃(g) → AsH₂* + H*", "note": "Its own record lists a doubt.", "r²SCAN+rVV10": 0.13, "HSE06-D3(BJ)": 0.19, "rev-vdW-DF2": 0.09, "RPBE": 0.16}, {"member": "BH₃(g) → BH₂* + H*", "note": "Its own record says why its value may be off, so it's left out here."}, {"member": "GeH₃CH₃(g) → GeH₂CH₃* + H*", "note": "Its own record lists a doubt. Its saddle is very loose, or another motion's.", "r²SCAN+rVV10": 0.06, "HSE06-D3(BJ)": 0.0, "rev-vdW-DF2": 0.06, "RPBE": 0.19}, {"member": "GeH₃C₄H₉(g) → GeH₂C₄H₉* + H*", "note": "A path with no barrier was found. The rise from the adsorbed complex is unknown."}, {"member": "GeH₄(g) → GeH₃* + H*", "note": "Its own record lists a doubt.", "r²SCAN+rVV10": 0.02, "HSE06-D3(BJ)": 0.01, "rev-vdW-DF2": 0.02, "RPBE": 0.22}, {"member": "H₂S(g) → SH* + H*", "note": "Its own record lists a doubt.", "r²SCAN+rVV10": 0.21, "HSE06-D3(BJ)": 0.29, "rev-vdW-DF2": 0.18, "RPBE": 0.23}, {"member": "H₂Se(g) → SeH* + H*", "note": "No path was found."}, {"member": "PH₂C(CH₃)₃(g) → PHC(CH₃)₃* + H*", "note": "Its own record lists a doubt.", "r²SCAN+rVV10": 0.67, "HSE06-D3(BJ)": 0.83, "rev-vdW-DF2": 0.58, "RPBE": 0.49}, {"member": "PH₃(g) → PH₂* + H*", "note": "Its own record lists a doubt.", "r²SCAN+rVV10": 0.38, "HSE06-D3(BJ)": 0.49, "rev-vdW-DF2": 0.33, "RPBE": 0.4}, {"member": "SiH₂Cl₂(g) → SiHCl₂* + H*", "note": "Its own record lists a doubt.", "r²SCAN+rVV10": 0.07, "HSE06-D3(BJ)": 0.05, "rev-vdW-DF2": 0.07, "RPBE": 0.6}, {"member": "SiH₃CH₃(g) → SiH₂CH₃* + H*", "note": "Its own record lists a doubt.", "r²SCAN+rVV10": 0.04, "HSE06-D3(BJ)": 0.0, "rev-vdW-DF2": 0.04, "RPBE": 0.23}, {"member": "SiH₄(g) → SiH₃* + H*", "note": "Its own record lists a doubt.", "r²SCAN+rVV10": 0.03, "HSE06-D3(BJ)": 0.01, "rev-vdW-DF2": 0.04, "RPBE": 0.27}, {"member": "Si₂H₆(g) → Si₂H₅* + H*", "note": "Its own record lists a doubt. Its saddle is very loose, or another motion's.", "r²SCAN+rVV10": 0.02, "HSE06-D3(BJ)": 0.0, "rev-vdW-DF2": 0.03, "RPBE": 0.26}, {"member": "Si₃H₈(g) → Si₃H₇* + H*", "note": "A path with no barrier was found. The rise from the adsorbed complex is unknown."}], "agreement": {"margin": 0.03, "all methods but RPBE": {"on_each_member's_sign": {"agree": 5, "disagree": 0, "too_close_to_tell": 5}, "on_each_pair's_order": {"agree": 30, "disagree": 0, "too_close_to_tell": 15}}, "all methods": {"on_each_member's_sign": {"agree": 5, "disagree": 0, "too_close_to_tell": 5}, "on_each_pair's_order": {"agree": 19, "disagree": 10, "too_close_to_tell": 16}}, "HSE06-D3(BJ) against r²SCAN+rVV10": {"on_each_member's_sign": {"agree": 5, "disagree": 0, "too_close_to_tell": 5}, "on_each_pair's_order": {"agree": 33, "disagree": 0, "too_close_to_tell": 12}, "mean_difference": 0.024, "mean_absolute_difference_as_percent_of_the_mean_size": 35.6, "mean_absolute_difference_in_changes_between_members_as_percent_of_their_mean_size": 39.6}, "rev-vdW-DF2 against r²SCAN+rVV10": {"on_each_member's_sign": {"agree": 7, "disagree": 0, "too_close_to_tell": 3}, "on_each_pair's_order": {"agree": 31, "disagree": 0, "too_close_to_tell": 14}, "mean_difference": -0.019, "mean_absolute_difference_as_percent_of_the_mean_size": 14.1, "mean_absolute_difference_in_changes_between_members_as_percent_of_their_mean_size": 16.9}, "RPBE against r²SCAN+rVV10": {"on_each_member's_sign": {"agree": 7, "disagree": 0, "too_close_to_tell": 3}, "on_each_pair's_order": {"agree": 20, "disagree": 10, "too_close_to_tell": 15}, "mean_difference": 0.142, "mean_absolute_difference_as_percent_of_the_mean_size": 109.2, "mean_absolute_difference_in_changes_between_members_as_percent_of_their_mean_size": 100.5}}}, {"quantity": "the saddle's energy from the gas, in eV", "methods_and_checks": ["Plane-wave PAW DFT on slabs in the DFT code, with no zero-point terms. A learned potential proposed the structures, r²SCAN+rVV10 converged them, and any other method is a single point on those. This sort of step missed our check against measurements. Against 3 measured activation energies of hydrides' and HCl's sticking on Si(001) and Ge(001), with zero-point terms added and the lowest of our mechanisms for each, r²SCAN+rVV10 was off by 0.33 eV on average (98% of their mean size), and too low in each. On the same structures the error was 0.26 eV (77%) in HSE06-D3(BJ), 0.21 eV (62%) in rev-vdW-DF2, 0.19 eV (57%) in RPBE. An apparent activation energy of sticking is only a rough measure of the saddle's energy from the gas. RPBE has no dispersion term, so can put a state that dispersion binds, as it does a large adsorbed molecule, far too high. The methods' agreement is therefore also counted without it."], "members": [{"member": "AsH₃(g) → AsH₂* + H*", "note": "Its own record lists a doubt.", "r²SCAN+rVV10": -0.88, "HSE06-D3(BJ)": -1.01, "rev-vdW-DF2": -0.76, "RPBE": -0.27}, {"member": "BH₃(g) → BH₂* + H*", "note": "Its own record lists a doubt.", "r²SCAN+rVV10": -0.75, "HSE06-D3(BJ)": -0.64, "rev-vdW-DF2": -0.75, "RPBE": -0.35}, {"member": "GeH₃CH₃(g) → GeH₂CH₃* + H*", "note": "Its own record lists a doubt. Its saddle is very loose, or another motion's.", "r²SCAN+rVV10": -0.61, "HSE06-D3(BJ)": -0.79, "rev-vdW-DF2": -0.55, "RPBE": 0.2}, {"member": "GeH₃C₄H₉(g) → GeH₂C₄H₉* + H*", "note": "A path with no barrier was found."}, {"member": "GeH₄(g) → GeH₃* + H*", "note": "Its own record lists a doubt.", "r²SCAN+rVV10": -0.46, "HSE06-D3(BJ)": -0.6, "rev-vdW-DF2": -0.4, "RPBE": 0.22}, {"member": "H₂S(g) → SH* + H*", "note": "Its own record lists a doubt.", "r²SCAN+rVV10": -0.8, "HSE06-D3(BJ)": -0.8, "rev-vdW-DF2": -0.75, "RPBE": -0.27}, {"member": "H₂Se(g) → SeH* + H*", "note": "No path was found."}, {"member": "PH₂C(CH₃)₃(g) → PHC(CH₃)₃* + H*", "note": "Its own record lists a doubt.", "r²SCAN+rVV10": -1.28, "HSE06-D3(BJ)": -1.31, "rev-vdW-DF2": -1.16, "RPBE": -0.28}, {"member": "PH₃(g) → PH₂* + H*", "note": "Its own record lists a doubt.", "r²SCAN+rVV10": -0.92, "HSE06-D3(BJ)": -0.93, "rev-vdW-DF2": -0.81, "RPBE": -0.31}, {"member": "SiH₂Cl₂(g) → SiHCl₂* + H*", "note": "Its own record lists a doubt.", "r²SCAN+rVV10": -0.33, "HSE06-D3(BJ)": -0.57, "rev-vdW-DF2": -0.29, "RPBE": 0.6}, {"member": "SiH₃CH₃(g) → SiH₂CH₃* + H*", "note": "Its own record lists a doubt.", "r²SCAN+rVV10": -0.58, "HSE06-D3(BJ)": -0.77, "rev-vdW-DF2": -0.51, "RPBE": 0.23}, {"member": "SiH₄(g) → SiH₃* + H*", "note": "Its own record lists a doubt.", "r²SCAN+rVV10": -0.4, "HSE06-D3(BJ)": -0.55, "rev-vdW-DF2": -0.34, "RPBE": 0.27}, {"member": "Si₂H₆(g) → Si₂H₅* + H*", "note": "Its own record lists a doubt. Its saddle is very loose, or another motion's.", "r²SCAN+rVV10": -0.61, "HSE06-D3(BJ)": -0.86, "rev-vdW-DF2": -0.58, "RPBE": 0.26}, {"member": "Si₃H₈(g) → Si₃H₇* + H*", "note": "A path with no barrier was found."}], "agreement": {"margin": 0.03, "all methods but RPBE": {"on_each_member's_sign": {"agree": 11, "disagree": 0}, "on_each_pair's_order": {"agree": 40, "disagree": 5, "too_close_to_tell": 10}}, "all methods": {"on_each_member's_sign": {"agree": 5, "disagree": 6}, "on_each_pair's_order": {"agree": 31, "disagree": 11, "too_close_to_tell": 13}}, "HSE06-D3(BJ) against r²SCAN+rVV10": {"on_each_member's_sign": {"agree": 11, "disagree": 0}, "on_each_pair's_order": {"agree": 43, "disagree": 5, "too_close_to_tell": 7}, "mean_difference": -0.11, "mean_absolute_difference_as_percent_of_the_mean_size": 18.8, "mean_absolute_difference_in_changes_between_members_as_percent_of_their_mean_size": 41.8}, "rev-vdW-DF2 against r²SCAN+rVV10": {"on_each_member's_sign": {"agree": 11, "disagree": 0}, "on_each_pair's_order": {"agree": 49, "disagree": 0, "too_close_to_tell": 6}, "mean_difference": 0.0655, "mean_absolute_difference_as_percent_of_the_mean_size": 9.4, "mean_absolute_difference_in_changes_between_members_as_percent_of_their_mean_size": 14.0}, "RPBE against r²SCAN+rVV10": {"on_each_member's_sign": {"agree": 5, "disagree": 6}, "on_each_pair's_order": {"agree": 40, "disagree": 5, "too_close_to_tell": 10}, "mean_difference": 0.72, "mean_absolute_difference_as_percent_of_the_mean_size": 103.9, "mean_absolute_difference_in_changes_between_members_as_percent_of_their_mean_size": 68.3}}}, {"quantity": "the adsorption energy, in eV"}, {"quantity": "the reaction energy, in eV", "methods_and_checks": ["Plane-wave PAW DFT on slabs in the DFT code, with no zero-point terms. A learned potential proposed the structures, r²SCAN+rVV10 converged them, and any other method is a single point on those. This sort of step missed our check against measurements. Against 3 measured activation energies of hydrides' and HCl's sticking on Si(001) and Ge(001), with zero-point terms added and the lowest of our mechanisms for each, r²SCAN+rVV10 was off by 0.33 eV on average (98% of their mean size), and too low in each. On the same structures the error was 0.26 eV (77%) in HSE06-D3(BJ), 0.21 eV (62%) in rev-vdW-DF2, 0.19 eV (57%) in RPBE. An apparent activation energy of sticking is only a rough measure of the saddle's energy from the gas. RPBE has no dispersion term, so can put a state that dispersion binds, as it does a large adsorbed molecule, far too high. The methods' agreement is therefore also counted without it."], "members": [{"member": "AsH₃(g) → AsH₂* + H*", "note": "Its own record lists a doubt.", "r²SCAN+rVV10": -2.32, "HSE06-D3(BJ)": -2.32, "rev-vdW-DF2": -1.87, "RPBE": -1.48}, {"member": "BH₃(g) → BH₂* + H*", "note": "Its own record lists a doubt.", "r²SCAN+rVV10": -2.58, "HSE06-D3(BJ)": -2.34, "rev-vdW-DF2": -2.18, "RPBE": -1.83}, {"member": "GeH₃CH₃(g) → GeH₂CH₃* + H*", "note": "Its own record lists a doubt.", "r²SCAN+rVV10": -2.29, "HSE06-D3(BJ)": -2.3, "rev-vdW-DF2": -1.86, "RPBE": -1.37}, {"member": "GeH₃C₄H₉(g) → GeH₂C₄H₉* + H*", "note": "Its own record lists a doubt.", "r²SCAN+rVV10": -2.52, "HSE06-D3(BJ)": -2.59, "rev-vdW-DF2": -2.09, "RPBE": -1.2}, {"member": "GeH₄(g) → GeH₃* + H*", "note": "Its own record lists a doubt.", "r²SCAN+rVV10": -2.18, "HSE06-D3(BJ)": -2.16, "rev-vdW-DF2": -1.75, "RPBE": -1.38}, {"member": "H₂S(g) → SH* + H*", "note": "Its own record lists a doubt.", "r²SCAN+rVV10": -2.49, "HSE06-D3(BJ)": -2.4, "rev-vdW-DF2": -2.03, "RPBE": -1.65}, {"member": "H₂Se(g) → SeH* + H*", "note": "Its own record lists a doubt.", "r²SCAN+rVV10": -2.61, "HSE06-D3(BJ)": -2.57, "rev-vdW-DF2": -2.15, "RPBE": -1.74}, {"member": "PH₂C(CH₃)₃(g) → PHC(CH₃)₃* + H*", "note": "Its own record lists a doubt.", "r²SCAN+rVV10": -2.28, "HSE06-D3(BJ)": -2.31, "rev-vdW-DF2": -1.84, "RPBE": -1.09}, {"member": "PH₃(g) → PH₂* + H*", "note": "Its own record lists a doubt.", "r²SCAN+rVV10": -2.2, "HSE06-D3(BJ)": -2.16, "rev-vdW-DF2": -1.75, "RPBE": -1.36}, {"member": "SiH₂Cl₂(g) → SiHCl₂* + H*", "note": "Its own record lists a doubt.", "r²SCAN+rVV10": -2.19, "HSE06-D3(BJ)": -2.25, "rev-vdW-DF2": -1.78, "RPBE": -1.24}, {"member": "SiH₃CH₃(g) → SiH₂CH₃* + H*", "note": "Its own record lists a doubt.", "r²SCAN+rVV10": -2.14, "HSE06-D3(BJ)": -2.15, "rev-vdW-DF2": -1.71, "RPBE": -1.26}, {"member": "SiH₄(g) → SiH₃* + H*", "note": "Its own record lists a doubt.", "r²SCAN+rVV10": -2.07, "HSE06-D3(BJ)": -2.06, "rev-vdW-DF2": -1.64, "RPBE": -1.29}, {"member": "Si₂H₆(g) → Si₂H₅* + H*", "note": "Its own record lists a doubt.", "r²SCAN+rVV10": -2.36, "HSE06-D3(BJ)": -2.45, "rev-vdW-DF2": -1.92, "RPBE": -1.21}, {"member": "Si₃H₈(g) → Si₃H₇* + H*", "note": "Its own record lists a doubt. In rev-vdW-DF2 and RPBE another of its products lies lower.", "r²SCAN+rVV10": -2.51, "HSE06-D3(BJ)": -2.68, "rev-vdW-DF2": -2.07, "RPBE": -1.05}], "agreement": {"margin": 0.03, "all methods but RPBE": {"on_each_member's_sign": {"agree": 14, "disagree": 0}, "on_each_pair's_order": {"agree": 70, "disagree": 6, "too_close_to_tell": 15}}, "all methods": {"on_each_member's_sign": {"agree": 14, "disagree": 0}, "on_each_pair's_order": {"agree": 36, "disagree": 40, "too_close_to_tell": 15}}, "HSE06-D3(BJ) against r²SCAN+rVV10": {"on_each_member's_sign": {"agree": 14, "disagree": 0}, "on_each_pair's_order": {"agree": 70, "disagree": 6, "too_close_to_tell": 15}, "mean_difference": 0.0, "mean_absolute_difference_as_percent_of_the_mean_size": 2.7, "mean_absolute_difference_in_changes_between_members_as_percent_of_their_mean_size": 49.4}, "rev-vdW-DF2 against r²SCAN+rVV10": {"on_each_member's_sign": {"agree": 14, "disagree": 0}, "on_each_pair's_order": {"agree": 81, "disagree": 0, "too_close_to_tell": 10}, "mean_difference": 0.436, "mean_absolute_difference_as_percent_of_the_mean_size": 18.6, "mean_absolute_difference_in_changes_between_members_as_percent_of_their_mean_size": 9.2}, "RPBE against r²SCAN+rVV10": {"on_each_member's_sign": {"agree": 14, "disagree": 0}, "on_each_pair's_order": {"agree": 48, "disagree": 28, "too_close_to_tell": 15}, "mean_difference": 0.971, "mean_absolute_difference_as_percent_of_the_mean_size": 41.5, "mean_absolute_difference_in_changes_between_members_as_percent_of_their_mean_size": 114.7}}}]}